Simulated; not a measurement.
{"formula": "Ag2HgGeTe2S2", "space_group": "C2", "property": "surface energy and band edges", "of": {"face": "(1 0 0)", "termination": "Ag, with Te at 1.28 Å beneath it as cut"}, "method": {"name": "r²SCAN+rVV10 on a slab, with HSE06 for the band edges that are marked so", "program": "dft", "known_error": "In our tests on ten faces, ionisation energies were on average 0.4 eV off in HSE06 and 0.8 in r²SCAN, and up to 1.1 and 1.7 too low (MgO), and seven faces' affinities 0.3 and 0.4 eV off on average, and up to 0.9 and 1.2; the surface energy is untested."}, "notes": ["The cut parts a slightly buckled plane of atoms, and a face that ends in the whole plane can have very different values.", "The cut breaks 5.7 Ag–S (2.49 Å) and 5.7 Ag–Te (2.84 Å) bonds per nm², for the two new faces together.", "The slab is bare and stoichiometric. A learned potential (PET-OMat) chose its cut and starting positions, from which r²SCAN+rVV10 relaxed it, with its middle held. A reconstruction may have been missed.", "The remaining notes are on the crystal's structure and ground state.", "r²SCAN+rVV10 puts Cu's and Ag's filled d levels too high, so such a compound's gap is typically 0.6 to 1.1 eV too narrow, and can close.", "With spin–orbit coupling a gap in r²SCAN+rVV10 is usually too narrow, so it needn't be nearer the real one than the gap without."], "caution": "Some of these results are doubtful; see the notes after them.", "structure": {"cell": {"a": 13.286, "b": 5.929, "c": 5.912, "beta": 114.69}, "sites": [["Ag", "4c", 0.245, 0, 0.3191], ["Hg", "2a", 0, 0.4226, 0], ["Ge", "2b", 0, 0.9197, 0.5], ["Te", "4c", 0.139, 0.1829, 0.8427], ["S", "4c", 0.1063, 0.7268, 0.3582]], "relaxed_in": "r²SCAN+rVV10", "starting_structure": "a calculated one from the Open Quantum Materials Database", "slab": {"atoms": 32, "thickness_A": 24.1, "surface_cell": {"a": 5.93, "b": 5.91, "gamma": 90.0}}}, "values": {"surface_energy_J_per_m2": 0.35, "ionisation_energy_eV": 4.98, "electron_affinity_eV": 4.57, "ionisation_energy_hse06_eV": 5.21, "electron_affinity_hse06_eV": 4.35, "gap_at_face_eV": 0.41, "tensile_surface_stress_averaged_over_directions_N_per_m": 0.1, "outer_atoms_move_out_from_slab_middle_A": {"Ag": -1.17}}, "ground_state": {"method": "r²SCAN+rVV10", "program": "dft", "energy_above_hull_meV_per_atom": 47, "magnetic_order": "none"}, "notes_on_the_results": {"notes": ["Relaxing moves Ag atoms by up to 1.3 Å, so the values are of a face that has rearranged, and may no longer end as it was cut.", "The values leave out spin–orbit coupling, which takes the crystal's gap from 0.41 to 0.30 eV, and can move both band edges."]}, "run_times": {"this_property": ["The learned potential PET-OMat, first guess at the structure, which DFT may not use (8 atoms): 10 s on 4 vCPUs (AMD EPYC).", "The learned potential PET-OMat, screening and relaxations of candidate slabs, 3 runs (at most 128 atoms): from 72 s (1 face) to 7.3 min (14 faces) on 16 vCPUs, summing to 10 min.", "r²SCAN+rVV10 relaxation in a fixed cell, 6 runs (cell with vacuum): from 35 s (24 atoms, 16 k-points, 7 steps) to 2.8 min (64 atoms, 8 k-points, 10 steps) on 16 vCPUs (AMD EPYC), summing to 9.7 min.", "r²SCAN+rVV10 single point, 20 runs: from 18 s (24 atoms, 25 k-points, cell with vacuum) to 4.8 min (64 atoms, 50 k-points, cell with vacuum) on 16 vCPUs (AMD EPYC), summing to 29 min.", "r²SCAN+rVV10 single point, 2 runs: 24 s (8 atoms, 150 k-points) and 29 s (24 atoms, 9 k-points, cell with vacuum) on 4 vCPUs (AMD EPYC).", "r²SCAN+rVV10 single point with band energies, 2 runs (cell with vacuum): 57 s (32 atoms, 25 k-points, bands at 28 k-points) and 3.0 min (64 atoms, 12 k-points, bands at 17 k-points) on 16 vCPUs (AMD EPYC).", "r²SCAN+rVV10 single point with band energies, 2 runs (8 atoms, bands at 1 k-point): 13 s (75 k-points) and 16 s (5×5×5 k-mesh) on 4 vCPUs (AMD EPYC).", "HSE06 single point with band energies (8 atoms, 75 k-points, bands at 3 k-points): 46 s on 16 vCPUs (Intel Xeon).", "HSE06 single point (8 atoms, 75 k-points): 53 s on 16 vCPUs (AMD EPYC).", "HSE06 single point, 2 runs (cell with vacuum): 61 s (24 atoms, 9 k-points) and 5.0 min (48 atoms, 6 k-points) on 16 vCPUs (AMD EPYC).", "Together these used 16 vCPU-hours.", "These runs were for 5 cuts of its faces together."]}}